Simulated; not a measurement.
{"subject": "Diffusion of one W adatom on Al(111) with Ir in a quarter of its top layer", "series": ["Adatoms on Al(111) with Ir in a quarter of its top layer, in which the adatom changes", "W adatoms on Al(111), with a solute in a quarter of its top layer, in which the solute changes"], "substrate": "The cell has Al₆₀Ir₄ and one adatom, in 11.28 × 11.28 Å at 60°, and is 22.4 Å high. It was cut from the fcc crystal (a = 3.990 Å in r²SCAN+rVV10), with close-packed rows along x, and its lowest 32 atoms are held. The added element's arrangement is a chosen model, p(2×2), and wasn't compared with others, such as mixed, clustered or misfitted ones. The clean slab was relaxed in each semilocal method, also from one random shake, which found nothing lower by over 0.02 eV. No other reconstruction was tried, whatever the real face does.", "method": {"r²SCAN+rVV10": "Plane-wave PAW in the DFT code, with a cutoff of 570 eV (the middle of a smooth one), 3 × 3 k-points centred on Γ, Gaussian smearing of 0.15 eV extrapolated to zero, and a dipole correction. Spin is collinear, with a free moment. Each site and saddle is converged to 0.03 eV/Å on DFT's own forces, and each saddle's DFT curvature along its path is negative or nearly zero, unless a doubt says otherwise. Forces had an SCF tolerance of 1e-6 eV an atom, which is looser than the default. Each energy had the default, and the program's search for lower electronic states.", "PBEsol": "Converged in the same way at its own lattice constant (+0.6%), with a cutoff of 420 eV. Its points began at r²SCAN+rVV10's, and it had no search of its own for other sites or paths.", "RPBE": "Converged in the same way at its own lattice constant (+1.9%), with a cutoff of 420 eV. Its points began at r²SCAN+rVV10's, and it had no search of its own for other sites or paths.", "search": "The learned potential PET-MAD-S v1.6.0 and then PET-OMat-S v1.0.0, corrected to this case's 7 r²SCAN+rVV10 points, proposed the structures. From 9 unlike places it found 0 sites and traced 0 paths between sites. Exchange with the surface's atoms isn't covered. Every energy here is DFT's, but which sites a saddle joins, and the stability of each point in other directions, rest on that corrected potential.", "left_out": "The energies have no zero-point or thermal part, and no spin–orbit coupling. The cell is neutral, and the surface has no defects but those named."}, "known_errors": ["No measurement on a strained, capped, alloyed or partly covered metal was compared. Against 87 measured barriers on flat faces, mostly of metals, r²SCAN+rVV10's median error is 26% (0.08 eV), more often too high than too low, which misses our mark of 20%. Between cases that share an adatom or a substrate and differ by over 0.1 eV, it has the right order in 169 of 186 pairs, with a mean error of 47% of the mean difference. The measurements have errors too, and those of different laboratories sometimes differ severalfold. On the 67 that all three have, the median errors are 25% in r²SCAN+rVV10, 26% in PBEsol and 19% in RPBE.", "Against 26 measured adsorption energies of metal atoms, nearly all on metals, r²SCAN+rVV10's median error is 26% (0.53 eV; always guessing the measured median gives 15%), and it binds too strongly in 21. That misses our mark of 10%.", "A harder search from other starts, begun on another potential, was made for 24 random cases of this sort. It changed none of 31 barriers by over 0.03 eV, and 2 more had a value in only one of the searches. Rearranged structures are only met by chance, and it met one over 0.1 eV below the usual search's lowest in 1 of those cases. In one its lowest site was 1.6 eV (20%) higher.", "In 15 random cases on flat metals, two more layers with a finer k-mesh and more vacuum changed barriers by a mean of 0.01 eV (2% of their mean size) and at most 0.03 eV, and adsorption energies by a mean of 0.04 eV (1% or less of their mean size) and at most 0.14 eV. In 1 case the larger cell gave no barrier. In one more the two cells' lowest sites were unlike structures, 2.8 eV apart.", "In 11 random cases on flat metals, a wider cell changed barriers by a mean of 0.01 eV (3% of their mean size) and at most 0.07 eV, and adsorption energies by a mean of 0.04 eV (1% of their mean size) and at most 0.11 eV. In one more the two cells' lowest sites were unlike structures, 1.1 eV apart."], "meanings": "An adsorption energy is from the clean slab and the free atom, and is negative where the atom binds. A barrier for hopping is the highest saddle on the lowest route that was found from the adatom's lowest site to a copy of it, less that site's energy. A structure counts as rearranged, and not as a site, if an atom of the slab has left its place, or if the adatom lies over 2 Å below where it would touch the slab from above (by covalent radii).", "energies_eV": {"adsorption energy in the rearranged structure": {"r²SCAN+rVV10": -8.93, "PBEsol": -10.126, "RPBE": -8.69}}, "not_found": ["r²SCAN+rVV10 has no barrier for hopping in the easiest direction, as the starts that were followed sank or reacted on the learned potential. That is no proof that DFT has no site on the surface."], "agreement_between_methods": ["They agree on the sign of each energy that more than one of them gives."], "sites_and_saddles_in_r²SCAN+rVV10": {"rearranged structure": {"nearest_neighbours_A": "1 Al at 2.55, 1 Al at 2.56, 1 Al at 2.57, 1 Al at 2.64, 1 Al at 2.67, 1 Al at 2.75, 1 Ir at 2.79, 1 Al at 2.80, 1 Al at 2.82, 1 Al at 2.92", "height_over_the_clean_slab's_outermost_atom_A": -0.29, "most_displaced_atom_of_the_slab": "Al, by 2.44 Å, with its neighbours 1 Ir at 2.54, 2 Al at 2.64, 1 Al at 2.68, 1 Al at 2.71, 1 Al at 2.78 Å", "adatom's_Hirshfeld_moment_muB": 0.0, "change_in_the_work_function_eV": -0.19, "atoms_around_the_adatom_A": "W 0.00 0.00 0.00; Al -1.55 0.26 -2.01; Al 0.20 2.29 1.14; Al 1.47 0.30 -2.08; Al 1.99 -1.66 0.54; Al 2.48 0.92 0.33; Al -2.40 1.19 0.63; Ir -2.49 -1.25 0.09; Al -0.51 -2.65 0.75; Al 0.17 -2.13 -1.84; Al -0.02 2.50 -1.52"}}, "clean_surface": {"work_function_eV": {"r²SCAN+rVV10": 4.21, "PBEsol": 4.18, "RPBE": 4.04}, "top_layer's_d_band_centre_from_the_Fermi_level_eV": {"r²SCAN+rVV10": {"Ir": -2.19}}}, "free_atom": {"moment_muB": {"r²SCAN+rVV10": 6.0, "PBEsol": 6.0, "RPBE": 6.0}, "note": "Each is that method's lowest state, while the real atom has 4 unpaired electrons (by ASE's table)."}, "run_times": ["r²SCAN+rVV10 relaxation of a bulk metal in the DFT code (1 atoms): 7 s on 8 vCPUs (AMD EPYC).", "r²SCAN+rVV10 relaxation of a clean slab (64 atoms): 178 s on 16 vCPUs (AMD EPYC).", "search for sites and paths on the learned potential PET-MAD-S v1.6.0 (65 atoms): 168 s on 8 vCPUs (AMD EPYC).", "r²SCAN+rVV10 single points that steer the search in the DFT code, 3 runs (65 atoms): 14 to 16 s each on one H100.", "search for sites and paths on the learned potential PET-OMat-S v1.0.0, corrected to the DFT points so far, 2 runs (65 atoms): 99 to 103 s each on 8 vCPUs (AMD EPYC).", "r²SCAN+rVV10 points that settle a minimum, and its search for lower states, in the DFT code (65 atoms): 39 s on one H100.", "r²SCAN+rVV10 single point of a clean slab, with the search for lower states, in the DFT code (64 atoms): 479 s on 16 vCPUs (Intel Xeon).", "r²SCAN+rVV10 states of a free atom in the DFT code (1 atoms): 43 s on 8 vCPUs (AMD EPYC).", "PBEsol relaxation of a bulk metal in the DFT code (1 atoms): 5 s on 8 vCPUs (AMD EPYC).", "PBEsol relaxation of a clean slab, 2 runs (64 atoms): 12 to 97 s each on 16 vCPUs (AMD EPYC 9755).", "PBEsol single point of a clean slab, with the search for lower states, in the DFT code (64 atoms): 122 s on 16 vCPUs (AMD EPYC 9755).", "PBEsol states of a free atom in the DFT code (1 atoms): 13 s on 8 vCPUs (AMD EPYC).", "PBEsol points that settle a minimum, and its search for lower states, in the DFT code (65 atoms): 49 s on one H100.", "RPBE relaxation of a bulk metal in the DFT code (1 atoms): 6 s on 8 vCPUs (AMD EPYC).", "RPBE relaxation of a clean slab, 2 runs (64 atoms): 13 to 107 s each on 16 vCPUs (AMD EPYC 9755).", "RPBE single point of a clean slab, with the search for lower states, in the DFT code (64 atoms): 130 s on 16 vCPUs (AMD EPYC 9755).", "RPBE states of a free atom in the DFT code (1 atoms): 13 s on 8 vCPUs (AMD EPYC).", "RPBE points that settle a minimum, and its search for lower states, in the DFT code (65 atoms): 31 s on one H100."]}